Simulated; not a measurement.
{"material": "amorphous SiO₂/largely crystalline HfO₂ with an oxide layer of 50% P and 50% Y", "family": "dipole layers between amorphous silica and largely crystalline hafnia", "design": {"dopant": "P", "codopant": "Y", "share": 50}, "added_cations_1e14_per_cm2": {"P": 3.63, "Y": 3.63}, "method": "Learned potentials made this structure. NEP89 quenched the two films, and PET-MAD relaxed them, and then, with every mass set to 25 u, melted the middle of the stack at 5000 K, held it at 3200 K for 4.5 ps, cooled it to 1400 K in 9 ps and then to 100 K, and relaxed it. r²SCAN at 500 eV (PAW, Γ point, dipole correction) then relaxed it for up to 12 steps, towards 0.12 eV/Å. Atoms tagged 0 stayed where the potentials put them, and those tagged 2 moved as one body. A threshold shift is the vacuum step of a blank, which is the same stack with a layer of HfO₂, less this stack's. In trials with P alone, no chain of bonds joined the silica to the hafnia in 3 of 16 cells. The shift of such a cell is that of two separate faces with the oxide between them, and not of a bonded gate stack.", "check_against_measurements": "This method missed its check: for six elements, differences between mean shifts were 0.32 V off, where 0.25 was allowed and predicting no change gives 0.44. That supports a large change's direction, and not its size. The other quantities are unchecked. No measured shift was compared for P. Measured with Y alone, in other stacks: −0.14 V for 0.1 nm of its oxide, and −0.22 V for 0.7 nm (Zheng et al., IEEE Transactions on Electron Devices, 2022).", "limits": "There is no silicon channel, gate metal or fixed charge, and the layer was put at the interface by hand. The potentials have no explicit long-range electrostatics. PET-MAD's energies favour large dipoles more than r²SCAN's do, so it probably exaggerates differences between layers. The slab's free faces can set its gap.", "note": "This is one small glass. Its step scatters by about 0.8 V from glass to glass, so only the mean of many is a prediction. A state's shares are as the DFT code divides it among the atoms, and another division would give other shares.", "caution": "Some of these results are doubtful; see the notes after them.", "zero_of_the_shifts": "The blank only adds HfO₂ to HfO₂, which should shift nothing, yet its vacuum step lies 0.26 ± 0.05 V from that of the stack with no layer, for an unknown cause. So the zero of these shifts is unsure by about that much, and those from the blank were mostly more negative than the measured ones.", "threshold_shift_of_all_cells_V": {"mean": -0.352, "standard_error": 0.103, "cells": 126, "mean_from_the_stack_with_no_layer": -0.091}, "r2SCAN": {"vacuum_step_hafnia_less_silica_eV": -2.012, "slab_gap_eV": 3.803, "highest_filled_state_shares": {"Si": 0.03, "O": 0.95, "Hf": 0.0, "Y": 0.02, "P": 0.0}, "lowest_empty_state_shares": {"Si": 0.0, "O": 0.39, "Hf": 0.6, "Y": 0.0, "P": 0.01}, "threshold_shift_V": 0.764, "largest_force_left_eV_per_angstrom": 0.071, "dopants": {"P": {"effective_coordination_number": 3.89, "oxygen_bond_angstrom": 1.535, "share_of_its_oxygens_on_Si": 0.07, "share_of_its_oxygens_on_Hf": 0.57}, "Y": {"effective_coordination_number": 4.81, "oxygen_bond_angstrom": 2.234, "share_of_its_oxygens_on_Si": 0.5, "share_of_its_oxygens_on_Hf": 0.39}}, "Si_O_Si_bridges": 44, "oxygens_on_one_Si": 8, "O_O_bonds": 0}, "structure_from_the_learned_potentials": {"cell_angstrom": [10.5, 10.5, 30.0], "elements": "Si O O O O O O Si O Si O O Si O Si Si O O O O O O O Si O Si Si Si O Si O O Si O Si O O O Si Si O O O O O O Si Si O O O O O O Si Si O O O O O Si Si O O O O Si O Si O Si Hf O O Hf O O Hf Hf Hf O O Hf O O Hf O O O O O O Hf Hf O O Hf O O O O O O O O Hf O O Hf O O Hf Hf O O Hf O O O O O O Hf O Hf O O O Hf O O O Hf Hf Hf Hf O O O O O Hf Hf O O Y O O O Y P O O O O P O O O Y P O O Y P O O", "tags": "111010101010111010011001010101100011111010010110000111001101001101000001211112221112221121212212111211121112221221221211222121111212212121212222111111111111111111111111", "positions_angstrom": [[6.317, 8.425, 12.239], [1.588, 10.383, 11.374], [7.828, 4.07, 13.392], [4.388, 4.452, 6.311], [1.529, 5.698, 13.604], [7.135, 4.186, 6.244], [1.683, 2.503, 11.986], [8.097, 5.47, 6.62], [5.801, 8.026, 13.711], [2.338, 1.19, 6.056], [6.262, 1.392, 10.053], [5.652, 2.505, 7.689], [6.169, 7.806, 9.684], [7.358, 6.751, 9.752], [8.646, 4.385, 12.065], [0.326, 8.301, 8.681], [8.275, 0.262, 11.248], [5.387, 7.601, 8.289], [7.51, 8.94, 7.222], [6.228, 1.899, 12.593], [0.755, 7.645, 11.894], [2.685, 3.723, 8.024], [7.8, 0.941, 7.813], [0.716, 3.424, 11.041], [9.202, 10.196, 5.667], [4.843, 1.87, 13.489], [0.176, 9.542, 5.998], [0.645, 6.055, 12.293], [9.549, 5.746, 5.919], [2.51, 1.226, 11.448], [7.919, 8.307, 11.959], [5.148, 8.707, 6.027], [6.307, 1.23, 8.46], [0.181, 9.492, 7.613], [1.815, 8.722, 11.241], [5.397, 5.697, 15.089], [9.591, 8.646, 9.759], [6.986, 9.214, 9.738], [7.361, 5.21, 9.35], [5.132, 10.328, 6.284], [5.004, 0.865, 14.806], [1.743, 5.409, 6.084], [5.978, 4.854, 8.525], [1.159, 4.994, 11.112], [0.517, 6.892, 7.89], [3.144, 1.649, 9.973], [5.344, 7.293, 15.126], [0.481, 6.482, 6.316], [0.49, 7.967, 5.531], [2.345, 2.781, 5.598], [3.814, 0.568, 5.738], [3.151, 8.537, 12.093], [1.658, 8.447, 9.623], [9.723, 3.24, 11.615], [2.765, 4.144, 6.453], [6.256, 7.944, 6.958], [7.675, 4.421, 10.709], [5.904, 9.997, 12.124], [8.501, 5.274, 8.195], [3.709, 1.013, 12.56], [6.557, 0.323, 5.621], [7.849, 10.387, 6.552], [6.725, 0.798, 11.501], [9.537, 5.737, 12.342], [1.267, 0.123, 5.426], [0.894, 2.804, 9.544], [5.297, 0.058, 7.909], [2.272, 2.344, 8.769], [1.971, 1.234, 7.639], [5.749, 4.013, 7.135], [7.004, 6.656, 6.34], [8.366, 9.22, 10.644], [9.959, 2.244, 24.139], [7.284, 9.333, 19.054], [1.978, 7.483, 20.991], [0.71, 5.524, 20.384], [9.793, 9.383, 18.938], [3.561, 3.993, 24.565], [2.118, 7.491, 23.044], [4.709, 5.741, 24.131], [0.789, 3.399, 17.364], [5.352, 5.71, 18.378], [4.389, 7.687, 20.154], [9.957, 5.743, 24.147], [5.959, 5.742, 22.546], [6.001, 0.491, 24.513], [0.61, 2.305, 20.455], [2.607, 4.261, 16.749], [8.809, 7.494, 24.574], [0.176, 4.909, 18.541], [8.812, 0.5, 24.573], [1.885, 0.49, 20.708], [8.81, 3.992, 24.569], [4.707, 9.239, 24.137], [0.55, 9.326, 20.46], [0.708, 9.236, 22.562], [4.529, 0.604, 20.69], [8.607, 3.858, 18.926], [1.876, 2.407, 18.774], [0.752, 3.995, 24.512], [6.979, 7.529, 20.808], [5.713, 3.385, 16.669], [7.856, 5.734, 19.157], [3.236, 9.24, 22.75], [9.875, 2.129, 18.742], [2.177, 0.211, 17.191], [4.322, 4.104, 17.959], [8.488, 2.244, 22.75], [0.752, 0.493, 24.512], [7.374, 7.493, 23.04], [6.439, 7.968, 16.21], [3.56, 7.491, 24.564], [9.959, 9.243, 24.149], [6.051, 5.636, 20.251], [8.487, 9.245, 22.762], [3.233, 5.742, 22.748], [8.523, 0.512, 19.271], [0.715, 2.242, 22.556], [7.102, 3.938, 20.849], [7.117, 0.528, 20.872], [0.707, 5.746, 22.56], [3.239, 2.24, 22.755], [6.001, 3.998, 24.512], [5.738, 2.295, 20.416], [3.561, 0.489, 24.568], [5.724, 9.45, 20.299], [4.68, 4.007, 20.096], [2.363, 8.906, 19.171], [1.867, 3.978, 20.956], [7.375, 0.494, 23.045], [10.066, 7.354, 20.436], [8.486, 5.744, 22.759], [6.0, 7.488, 24.508], [8.466, 7.687, 19.273], [7.372, 3.995, 23.04], [3.19, 0.571, 19.006], [4.707, 2.242, 24.144], [9.881, 0.55, 20.794], [5.961, 2.248, 22.561], [7.202, 2.191, 18.89], [0.751, 7.494, 24.522], [5.962, 9.238, 22.555], [2.123, 3.991, 23.039], [2.124, 0.49, 23.041], [8.998, 3.844, 16.927], [2.52, 6.273, 19.036], [7.374, 4.453, 15.374], [1.85, 10.407, 14.726], [5.436, 7.633, 11.114], [10.376, 10.282, 16.28], [3.675, 9.507, 13.869], [7.977, 7.727, 15.961], [8.687, 1.015, 14.702], [8.489, 9.061, 15.27], [4.268, 3.306, 13.847], [3.839, 7.779, 15.298], [8.889, 0.044, 15.771], [8.145, 6.556, 15.058], [4.502, 2.069, 18.503], [0.949, 1.984, 15.89], [5.841, 1.182, 16.924], [1.292, 0.496, 15.982], [4.859, 10.046, 18.427], [8.057, 0.342, 17.045], [3.239, 4.981, 14.643], [2.921, 7.557, 19.726], [9.818, 3.956, 20.64], [8.7, 7.56, 17.267]]}, "structure_after_r2SCAN": {"cell_angstrom": [10.5, 10.5, 30.0], "elements": "Si O O O O O O Si O Si O O Si O Si Si O O O O O O O Si O Si Si Si O Si O O Si O Si O O O Si Si O O O O O O Si Si O O O O O O Si Si O O O O O Si Si O O O O Si O Si O Si Hf O O Hf O O Hf Hf Hf O O Hf O O Hf O O O O O O Hf Hf O O Hf O O O O O O O O Hf O O Hf O O Hf Hf O O Hf O O O O O O Hf O Hf O O O Hf O O O Hf Hf Hf Hf O O O O O Hf Hf O O Y O O O Y P O O O O P O O O Y P O O Y P O O", "tags": "111010101010111010011001010101100011111010010110000111001101001101000001211112221112221121212212111211121112221221221211222121111212212121212222111111111111111111111111", "positions_angstrom": [[6.322, 8.458, 12.224], [1.635, 10.411, 11.345], [7.796, 4.104, 13.299], [4.388, 4.452, 6.311], [1.41, 5.735, 13.532], [7.135, 4.186, 6.244], [1.725, 2.547, 11.962], [8.097, 5.47, 6.62], [5.765, 8.105, 13.689], [2.338, 1.19, 6.056], [6.269, 1.389, 10.043], [5.652, 2.505, 7.689], [6.166, 7.791, 9.684], [7.328, 6.71, 9.801], [8.638, 4.379, 11.983], [0.326, 8.301, 8.681], [8.319, 0.256, 11.196], [5.387, 7.601, 8.289], [7.51, 8.94, 7.222], [6.325, 1.944, 12.523], [0.718, 7.682, 11.83], [2.685, 3.723, 8.024], [7.8, 0.941, 7.813], [0.726, 3.439, 11.018], [9.202, 10.196, 5.667], [4.908, 1.953, 13.336], [0.176, 9.542, 5.998], [0.578, 6.093, 12.191], [9.549, 5.746, 5.919], [2.535, 1.264, 11.4], [7.92, 8.32, 11.955], [5.148, 8.707, 6.027], [6.307, 1.23, 8.46], [0.181, 9.492, 7.613], [1.82, 8.743, 11.214], [5.227, 5.878, 15.027], [9.591, 8.613, 9.749], [6.998, 9.191, 9.726], [7.358, 5.19, 9.334], [5.132, 10.328, 6.284], [5.023, 0.981, 14.668], [1.743, 5.409, 6.084], [5.978, 4.854, 8.525], [1.143, 5.018, 11.046], [0.517, 6.892, 7.89], [3.179, 1.68, 9.943], [5.295, 7.473, 15.149], [0.481, 6.482, 6.316], [0.49, 7.967, 5.531], [2.345, 2.781, 5.598], [3.814, 0.568, 5.738], [3.138, 8.509, 12.08], [1.671, 8.474, 9.6], [9.75, 3.243, 11.622], [2.765, 4.144, 6.453], [6.256, 7.944, 6.958], [7.676, 4.332, 10.643], [5.935, 10.037, 12.106], [8.501, 5.274, 8.195], [3.786, 1.079, 12.442], [6.557, 0.323, 5.621], [7.849, 10.387, 6.552], [6.787, 0.809, 11.464], [9.476, 5.772, 12.185], [1.267, 0.123, 5.426], [0.889, 2.781, 9.541], [5.297, 0.058, 7.909], [2.272, 2.344, 8.769], [1.971, 1.234, 7.639], [5.749, 4.013, 7.135], [7.004, 6.656, 6.34], [8.378, 9.206, 10.626], [9.949, 2.411, 23.772], [7.305, 9.491, 18.687], [1.978, 7.636, 20.622], [0.719, 5.695, 20.02], [9.807, 9.552, 18.591], [3.551, 4.16, 24.199], [2.108, 7.658, 22.677], [4.699, 5.908, 23.765], [0.711, 3.549, 17.009], [5.279, 5.881, 18.046], [4.382, 7.836, 19.801], [9.947, 5.91, 23.781], [5.949, 5.909, 22.18], [5.991, 0.658, 24.146], [0.609, 2.478, 20.096], [2.56, 4.369, 16.425], [8.799, 7.661, 24.207], [0.144, 5.059, 18.214], [8.802, 0.667, 24.207], [1.882, 0.655, 20.357], [8.8, 4.159, 24.202], [4.698, 9.405, 23.771], [0.555, 9.487, 20.096], [0.698, 9.403, 22.195], [4.522, 0.741, 20.365], [8.58, 4.032, 18.642], [1.852, 2.571, 18.424], [0.742, 4.162, 24.145], [6.978, 7.698, 20.446], [5.662, 3.524, 16.422], [7.806, 5.912, 18.754], [3.226, 9.407, 22.383], [9.856, 2.31, 18.412], [2.128, 0.355, 16.888], [4.256, 4.26, 17.658], [8.478, 2.411, 22.383], [0.742, 0.66, 24.145], [7.364, 7.66, 22.674], [6.537, 8.013, 16.141], [3.551, 7.658, 24.198], [9.95, 9.409, 23.782], [6.023, 5.819, 19.881], [8.477, 9.412, 22.396], [3.223, 5.908, 22.382], [8.538, 0.675, 18.922], [0.705, 2.409, 22.19], [7.106, 4.11, 20.471], [7.115, 0.684, 20.514], [0.697, 5.913, 22.193], [3.23, 2.407, 22.388], [5.992, 4.165, 24.146], [5.72, 2.446, 20.067], [3.551, 0.656, 24.202], [5.732, 9.604, 19.932], [4.68, 4.178, 19.781], [2.37, 9.06, 18.813], [1.869, 4.15, 20.59], [7.365, 0.661, 22.679], [10.056, 7.514, 20.083], [8.476, 5.911, 22.392], [5.991, 7.655, 24.141], [8.479, 7.845, 18.903], [7.362, 4.161, 22.673], [3.171, 0.735, 18.669], [4.698, 2.408, 23.778], [9.885, 0.709, 20.446], [5.952, 2.415, 22.195], [7.191, 2.332, 18.558], [0.741, 7.66, 24.155], [5.952, 9.404, 22.188], [2.113, 4.158, 22.673], [2.114, 0.657, 22.674], [8.946, 3.997, 16.638], [2.512, 6.432, 18.669], [7.284, 4.621, 15.204], [1.848, 10.565, 14.415], [5.425, 7.667, 11.115], [10.365, 10.353, 15.932], [3.729, 9.624, 13.764], [8.036, 7.829, 15.692], [8.731, 1.085, 14.306], [8.422, 9.178, 14.961], [4.353, 3.405, 13.63], [3.91, 8.179, 15.414], [8.887, 0.155, 15.413], [8.129, 6.67, 14.768], [4.472, 2.232, 18.226], [0.873, 2.096, 15.585], [5.865, 1.32, 16.684], [1.255, 0.616, 15.666], [4.867, 10.218, 18.105], [8.086, 0.518, 16.691], [3.208, 5.01, 14.363], [2.918, 7.714, 19.358], [9.818, 4.129, 20.321], [8.892, 7.7, 16.923]]}, "notes_on_the_results": {"known_limit": "The melt's height was fixed by an assumed volume for each oxide, mostly near its crystal's, so the added thickness largely repeats that input, and says little about which volumes suit a glass. Also, the blank's own HfO₂ opens about two Si–O–Si bridges a cell, and leaves about four more oxygens on one Si, so a gain in bridges against the blank needn't mean that a layer makes any. "}, "run_times": ["melt and quench of 2 cells with the learned potential PET-MAD, 64 runs (168 atoms): 2,067 to 4,628 s each on 4 vCPUs (AMD EPYC, Intel Xeon).", "r²SCAN relaxation, 128 runs (168 atoms): 126 to 1,154 s each on 16 vCPUs (AMD EPYC, Intel Xeon).", "HSE06 single point, 4 runs (168 atoms): 426 to 1,003 s each on 16 vCPUs (AMD EPYC, Intel Xeon)."]}